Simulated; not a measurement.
{"formula": "PdF2", "space_group": "P4_2/mnm", "property": "surface energy and band edges", "of": {"face": "(1 0 2)", "termination": "F, with Pd at 0.48 Å beneath it as cut"}, "method": {"name": "r²SCAN on a slab, with HSE06 for the band edges that are marked so", "program": "dft", "known_error": "Magnets with a gap are untested, and on ten faces of other crystals ionisation energies were on average 0.8 eV too low in r²SCAN and 0.4 eV off in HSE06, and up to 1.7 and 1.1 too low."}, "notes": ["The slab was started in the crystal's magnetic order, and no other was tried at the face.", "The band edges are the crystal's own, and leave out the face's states in the gap.", "The moments are sizes, for each element's outermost atoms, however deep those lie. Each is within a sphere whose radius is about 0.4 of its atom's shortest bond, so a change in that bond at the face changes the value by that alone.", "The cut isn't flat, but goes round some atoms.", "The cut breaks 15.1 Pd–F (2.18 Å) bonds per nm², for the two new faces together.", "The slab's atoms weren't shaken in DFT, so any distortion that orders the orbitals at the face may have been missed. In our tests with a U on six faces whose ions have a choice of orbitals, shaking lowered two surface energies, by 12 and 23%.", "The slab is bare and stoichiometric. A learned potential (PET-OMat) chose its cut and starting positions, from which r²SCAN relaxed it, with its middle held. A reconstruction may have been missed.", "The remaining notes are on the crystal's structure and ground state.", "r²SCAN can choose the wrong magnetic order, or give one to a crystal that really has none."], "caution": "Some of these results are doubtful; see the notes after them.", "values": {"surface_energy_J_per_m2": 0.81, "ionisation_energy_eV": 6.79, "electron_affinity_eV": 5.34, "ionisation_energy_hse06_eV": 7.98, "electron_affinity_hse06_eV": 4.76, "gap_at_face_eV": 0.48, "filled_surface_states_above_valence_top_eV": 0.12, "empty_surface_states_below_conduction_bottom_eV": 0.85, "tensile_surface_stress_averaged_over_directions_N_per_m": 0.7, "outer_atoms_move_out_from_slab_middle_A": {"F": -0.42}, "moment_within_spheres_of_topmost_atoms_μB": {"Pd": 0.1}, "their_moment_within_spheres_in_the_crystal_μB": {"Pd": 1.33}}, "structure": {"cell": {"a": 5.017, "c": 3.348}, "sites": [["Pd", "2a", 0, 0, 0], ["F", "4f", 0.303, 0.303, 0]], "relaxed_in": "r²SCAN", "starting_structure": "a measured one from the Crystallography Open Database", "slab": {"atoms": 66, "thickness_A": 17.5, "surface_cell": {"a": 5.02, "b": 10.58, "gamma": 90.0}}}, "ground_state": {"method": "r²SCAN", "program": "dft", "energy_above_hull_meV_per_atom": 0, "magnetic_order": "antiferromagnetic"}, "notes_on_the_results": {"notes": ["Relaxing moves F atoms by up to 1.6 Å, so the values are of a face that has rearranged, and may no longer end as it was cut.", "The surface stress isn't converged with thickness: a thinner slab gives 1.1 N/m.", "The remaining notes are on the crystal's structure and ground state.", "Without a U, the gap in r²SCAN of a compound with moments on an open d shell can be several times too narrow."]}, "run_times": {"this_property": ["The learned potential PET-OMat, first guess at the structure, which DFT may not use (6 atoms): 11 s on 4 vCPUs (AMD EPYC).", "The learned potential PET-OMat, screening and relaxations of candidate slabs, 3 runs (at most 96 atoms): from 32 s (1 face) to 4.1 min (13 faces) on 16 vCPUs (Intel Xeon), summing to 5.2 min.", "r²SCAN relaxation in a fixed cell, 6 runs (spin-polarised, cell with vacuum): from 50 s (36 atoms, 28 k-points, 3 steps) to 12 min (66 atoms, 15 k-points, 7 steps) on 16 vCPUs (Intel Xeon), summing to 23 min.", "r²SCAN single point, 9 runs (spin-polarised): from 20 s (24 atoms, 36 k-points, cell with vacuum) to 3.7 min (48 atoms, 30 k-points, cell with vacuum) on 16 vCPUs (Intel Xeon), summing to 16 min.", "r²SCAN single point, 3 runs (spin-polarised): from 19 s (6 atoms, 360 k-points) to 33 s (24 atoms, 15 k-points, cell with vacuum) on 4 vCPUs (Intel Xeon), summing to 85 s.", "r²SCAN single point with band energies, 3 runs (spin-polarised, cell with vacuum): from 2.0 min (36 atoms, 36 k-points, bands at 28 k-points) to 6.8 min (48 atoms, 30 k-points, bands at 29 k-points) on 16 vCPUs (Intel Xeon), summing to 15 min.", "r²SCAN single point with band energies (6 atoms, 108 k-points, bands at 1 k-point, spin-polarised): 5 s on 4 vCPUs (Intel Xeon).", "HSE06 single point with band energies (6 atoms, 108 k-points, bands at 3 k-points, spin-polarised): 16 s on 16 vCPUs (Intel Xeon).", "HSE06 single point, 3 runs (spin-polarised, cell with vacuum): from 2.5 min (24 atoms, 15 k-points) to 11 min (42 atoms, 8 k-points) on 16 vCPUs (Intel Xeon), summing to 23 min.", "Together these used 22 vCPU-hours.", "These runs were for 3 cuts of its faces together."]}}